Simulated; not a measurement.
{"formula": "Ca2Zn3Al5", "space_group": "P-4m2", "property": "plasma frequency and Fermi velocity", "method": {"name": "r²SCAN", "program": "The DFT code and BoltzTraP2 26.3.1", "known_error": "In our tests on 28 metals, its plasma frequencies missed the measured ones by 13% in the median and were mostly too high, most of all in the magnets Fe and FeSn, at 1.7 and 2.6 times the measured."}, "notes": ["BoltzTraP2 interpolated the bands from 654 irreducible k-points. The sums over the Fermi surface are at 300 K, without spin–orbit coupling. The plasma frequency is Drude's, unscreened. All electrons are taken to have one mean free path λ, which isn't calculated. Correlations that make electrons heavier are left out."], "structure": {"cell": {"a": 4.146, "c": 11.424}, "sites": [["Ca", "2g", 0, 0.5, 0.2363], ["Zn", "1a", 0, 0, 0], ["Zn", "2g", 0, 0.5, 0.8661], ["Al", "1b", 0.5, 0.5, 0], ["Al", "1c", 0.5, 0.5, 0.5], ["Al", "1d", 0, 0, 0.5], ["Al", "2g", 0, 0.5, 0.6473]], "relaxed_in": "r²SCAN", "starting_structure": "a calculated one from the Alexandria database"}, "values": {"plasma_frequency_eV": 4.7, "rms_fermi_velocity_1e5_m_per_s": 7.61, "resistivity_times_mean_free_path_1e-16_ohm_m2": 18.3, "lowest_plasma_frequency_eV": 2.46, "highest_plasma_frequency_eV": 5.49, "resistivity_times_mean_free_path_along_best_axis_1e-16_ohm_m2": 13.8, "resistivity_times_mean_free_path_along_worst_axis_1e-16_ohm_m2": 51.0}, "ground_state": {"method": "r²SCAN", "program": "dft", "energy_above_hull_meV_per_atom": 46, "magnetic_order": "none"}, "notes_on_the_results": {"notes": ["The plasma frequency is 5.49 eV in the ab plane and 2.46 along c, with a root mean square of 4.70. On their own k-mesh, these sums have 0.29 states per eV and atom at the Fermi level.", "The resistivity times λ is 13.8 × 10⁻¹⁶ Ω m² in the ab plane and 51.0 along c, with a harmonic mean of 18.3.", "The remaining notes are on the crystal's structure and ground state.", "Another structure of this formula, one from Alexandria in space group Ibam, lies 27 meV per atom below the crystal."]}, "run_times": {"this_property": ["r²SCAN single point with band energies (10 atoms, 256 k-points, bands at 50 k-points): 11 s on 4 vCPUs (AMD EPYC).", "r²SCAN single point with band energies, 6 runs (10 atoms, 256 k-points): from 14 s (bands at 105 k-points) to 20 s (bands at 320 k-points) on 16 vCPUs (Intel Xeon), summing to 99 s.", "BoltzTraP2, band interpolation and Boltzmann transport, 4 runs (10 atoms): from 6 s (6 bands, 50 irreducible k-points) to 12 s (8 bands, 654 irreducible k-points) on 4 vCPUs (AMD EPYC), summing to 36 s.", "Together these used 30 vCPU-minutes."]}}